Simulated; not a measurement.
{"formula": "LiMnIn4S8", "space_group": "Cm", "property": "orbital make-up of the electronic states", "method": {"name": "r²SCAN, with Löwdin's projections of the states", "program": "our DFT code", "known_error": "In our tests on 61 crystals, our DFT code and VASP agreed within 0.05 eV on a centre and 1 point on a share nine times in ten, but another choice of orbitals often changes a share by 10 to 60% of itself, and typically moves a centre by 0.1 eV, or by 0.3 for an early metal's d and 0.7 for a metal's p."}, "notes": ["Our DFT code projects the states on free atoms' orbitals, made orthogonal by Löwdin's method, and our own script averages over energy, so counts and shares are approximate.", "A shell's centre is the mean energy of the middle 80% of its filled states, over all its element's atoms, and its marks are the means around their 10% and 90% points. Its count includes its share of the bonds, so a formally empty shell has one too.", "Energies are from the Fermi level, and states are counted down to −12 eV, or −17 for In 5s, In 5p and S 3p. A shell may have gaps between its marks, so its centre is a mean and needn't be a level. Weight in a distant band can pull a mark far out, and the centre too.", "Densities of states are of both spins, and are converged to about 5%, except beside narrow peaks and in dips. Those at the Fermi level are averaged over about 0.1 eV, so beside a steep edge they take in its tail.", "The rest of the states lies in shells that aren't named, such as most elements' outer s, or in no orbital, as between the atoms. Most metals' empty p shells aren't projected on, so their neighbours' counts and shares take in part of that weight.", "These states are calculated without spin–orbit coupling, which would split In 5p.", "The remaining notes are on the crystal's structure and ground state.", "r²SCAN can give a metal moments that are too large, or that the real one lacks, and can choose the wrong order."], "caution": "The crystal's structure or ground state is in some doubt; see the notes after the results.", "values": {"filled_shells": {"Mn 3d": {"electrons_per_atom": 5.2, "centre_eV": -3.44, "lower_mark_eV": -4.7, "upper_mark_eV": -1.6}, "In 5s": {"electrons_per_atom": 0.9, "centre_eV": -6.64, "lower_mark_eV": -13.3, "upper_mark_eV": -4.0}, "In 5p": {"electrons_per_atom": 1.5, "centre_eV": null, "lower_mark_eV": null, "upper_mark_eV": -2.2}, "S 3p": {"electrons_per_atom": 4.7, "centre_eV": -2.81, "lower_mark_eV": -5.4, "upper_mark_eV": -1.1}}, "states_at_the_fermi_level_per_eV_per_atom": 0.015, "mean_states_per_eV_per_atom_in_ranges_from_the_fermi_level": {"−1.5 to 0 eV": 0.42, "−0.3 to 0 eV": 0.07, "0 to 0.3 eV": 0.049, "0 to 1.5 eV": 0.083}, "shares_at_the_fermi_level_percent": {"S 3p": 65, "Mn 3d": 27, "In 5p": 2, "In 5s": 1, "the rest": 5}, "states_at_the_fermi_level_per_eV_per_atom_of_its_element": {"Mn 3d": 0.057, "In 5s": 0.0, "In 5p": 0.001, "S 3p": 0.018}}, "structure": {"cell": {"a": 13.217, "b": 7.499, "c": 7.417, "beta": 123.55}, "sites": [["Li", "2a", 0, 0, 0], ["Mn", "2a", 0.3642, 0, 0.6231], ["In", "2a", 0.3728, 0, 0.1137], ["In", "2a", 0.7573, 0, 0.2619], ["In", "4b", 0.1363, 0.2384, 0.6399], ["S", "2a", 0.1302, 0, 0.39], ["S", "2a", 0.1394, 0, 0.8895], ["S", "2a", 0.6152, 0, 0.3833], ["S", "2a", 0.6236, 0, 0.8625], ["S", "4b", 0.3728, 0.2285, 0.8536], ["S", "4b", 0.3881, 0.2246, 0.4079]], "relaxed_in": "r²SCAN", "starting_structure": "a calculated one from the Alexandria database"}, "ground_state": {"method": "r²SCAN", "program": "our DFT code", "energy_above_hull_meV_per_atom": 31, "magnetic_order": "ferromagnetic"}, "notes_on_the_results": {"notes": ["Part of In 5p lies far down, among the s bands, which pull its lower mark down to −13.3 eV, and can pull its centre too, which comes out at −6.55 eV, so neither is given as a value.", "Within 1.5 eV of the Fermi level the density of states, per eV and atom and averaged over about 0.1 eV, is highest (0.91) at −1.10 eV. Within 1.5 eV of the Fermi level it is lowest (0.011) at +0.90 eV.", "The remaining notes are on the crystal's structure and ground state.", "The crystal's relaxation began in space group R3m with 14 atoms in the primitive cell, and didn't keep that symmetry.", "The gap depends on the magnetic order: on the k-points of the final runs in r²SCAN, an order with opposed spins at +7.8 meV per Mn has a gap of about 0.4 eV, where the given order has none.", "The ground state's bands, in r²SCAN, touch or overlap only slightly, and that functional can close a real gap."]}, "run_times": {"this_property": ["Our DFT code, r²SCAN single point with density of states (28 atoms, 6×6×6 k-mesh, 11×11×11 k-mesh for the density of states, spin-polarised): 17 min on 16 vCPUs (Intel Xeon)."]}}